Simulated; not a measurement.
{"formula": "CaMg9Ag2", "space_group": "I4_1/amd", "property": "plasma frequency and Fermi velocity", "method": {"name": "r²SCAN", "program": "The DFT code and BoltzTraP2 26.3.1", "known_error": "In our tests on 28 metals, its plasma frequencies missed the measured ones by 13% in the median and were mostly too high, most of all in the magnets Fe and FeSn, at 1.7 and 2.6 times the measured."}, "notes": ["BoltzTraP2 interpolated the bands from 1881 irreducible k-points. The sums over the Fermi surface are at 300 K, without spin–orbit coupling. The plasma frequency is Drude's, unscreened. All electrons are taken to have one mean free path λ, which isn't calculated. Correlations that make electrons heavier are left out."], "values": {"plasma_frequency_eV": 3.97, "rms_fermi_velocity_1e5_m_per_s": 5.47, "resistivity_times_mean_free_path_1e-16_ohm_m2": 18.5, "lowest_plasma_frequency_eV": 3.22, "highest_plasma_frequency_eV": 4.3, "resistivity_times_mean_free_path_along_best_axis_1e-16_ohm_m2": 16.2, "resistivity_times_mean_free_path_along_worst_axis_1e-16_ohm_m2": 26.1}, "structure": {"origin_choice": 2, "cell": {"a": 11.993, "c": 7.644}, "sites": [["Ca", "4a", 0, 0.75, 0.125], ["Mg", "4b", 0, 0.25, 0.375], ["Mg", "32i", 0.1228, 0.0502, 0.1872], ["Ag", "8d", 0, 0, 0.5]], "relaxed_in": "r²SCAN", "starting_structure": "a calculated one from the Alexandria database"}, "ground_state": {"method": "r²SCAN", "program": "dft", "energy_above_hull_meV_per_atom": 24, "magnetic_order": "none"}, "notes_on_the_results": {"notes": ["The plasma frequency is 4.30 eV in the ab plane and 3.22 along c, with a root mean square of 3.97. On their own k-mesh, these sums have 0.46 states per eV and atom at the Fermi level.", "The resistivity times λ is 16.2 × 10⁻¹⁶ Ω m² in the ab plane and 26.1 along c, with a harmonic mean of 18.5."]}, "run_times": {"this_property": ["r²SCAN single point with band energies, 12 runs (24 atoms, 96 k-points): from 18 s (bands at 51 k-points) to 3.2 min (bands at 941 k-points) on 16 vCPUs, summing to 14 min.", "BoltzTraP2, band interpolation and Boltzmann transport, 6 runs (24 atoms, 9 bands): from 3 s (26 irreducible k-points) to 24 s (1,881 irreducible k-points) on 4 vCPUs (Intel Xeon), summing to 48 s.", "Together these used 3.7 vCPU-hours."]}}